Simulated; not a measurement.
{"formula": "InSBr", "space_group": "P2_1/c", "property": "spin–orbit splittings at the band edges", "method": {"name": "r²SCAN with spin–orbit coupling", "program": "dft", "known_error": "In our tests on 11 semiconductors with no atom heavier than tellurium, r²SCAN's split-off energies were typically 5% under the measured ones (in Carrier and Wei, arXiv:cond-mat/0403409), while its gaps are usually too narrow, and its spin splittings have had only one test against measurement (Sakano et al., arXiv:1205.3005)."}, "notes": ["The bands, and so the gap, were made self-consistent with spin–orbit coupling, with no atom moved.", "The crystal has an inversion, which with time reversal keeps every level twofold, so no band's spins are split.", "The remaining notes are on the crystal's structure and ground state.", "The gap in r²SCAN+rVV10 is typically 20 to 30% too narrow, by our tests."], "structure": {"cell": {"a": 6.786, "b": 7.463, "c": 6.84, "beta": 112.97}, "sites": [["In", "4e", 0.0266, 0.1279, 0.2267], ["S", "4e", 0.2193, 0.1236, 0.971], ["Br", "4e", 0.2707, 0.6218, 0.026]], "relaxed_in": "r²SCAN+rVV10", "starting_structure": "a calculated one from the Open Quantum Materials Database"}, "values": {"r²SCAN_gap_without_the_coupling_eV": 2.71, "r²SCAN_gap_with_the_coupling_eV": 2.7, "valence_top_at": "Γ", "conduction_bottom_at": "Γ", "valence_spin_splitting_meV": 0, "valence_spin_splitting_coefficient_α_eV_Å": 0, "conduction_spin_splitting_meV": 0, "conduction_spin_splitting_coefficient_α_eV_Å": 0}, "ground_state": {"method": "r²SCAN+rVV10", "program": "dft", "energy_above_hull_meV_per_atom": 0, "magnetic_order": "none"}, "notes_on_the_results": {"notes": ["Without the coupling, neither edge is a threefold level that lies clear of the other bands, so no split-off energy is given."]}, "run_times": {"this_property": ["r²SCAN single point, 2 runs (12 atoms): 12 s (120 k-points) and 13 s (36 k-points) on 4 vCPUs (Intel Xeon).", "r²SCAN single point with band energies (12 atoms, 36 k-points, bands at 84 k-points): 8 s on 16 vCPUs (Intel Xeon).", "r²SCAN single point with band energies (12 atoms, 36 k-points, bands at 15 k-points): 14 s on 4 vCPUs (Intel Xeon).", "r²SCAN+SOC single point with band energies (12 atoms, 36 k-points, with a search for the band edges over many further k-points): 11 s on 16 vCPUs (Intel Xeon).", "Together these used 7.7 vCPU-minutes."]}}